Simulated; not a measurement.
{"formula": "SrCa4S5", "space_group": "C2/m", "property": "refractive index and optical absorption", "method": {"name": "r²SCAN by independent particles, moved to HSE06's gap, without excitons, local fields, phonons or spin–orbit coupling", "program": "dft", "known_error": "In our tests on 54 crystals with direct gaps over 1.2 eV, it missed the refractive index measured below the gap by 3% on average, while Abbe numbers were about a quarter too high, and absorption near the edge was often only half the measured."}, "notes": ["The onsets share the error of HSE06's gap. In our tests on 150 semiconductors to which it gave 1 to 4 eV, HSE06 missed the measured gap by 0.3 eV on average, and was up to about 1 eV too narrow in ionic ones.", "Coordinates of k are in the reciprocal axes of the conventional cell.", "The remaining notes are on the crystal's structure and ground state.", "The gap in r²SCAN is typically 20 to 30% too narrow, by our tests."], "values": {"refractive_index_at_long_wavelengths": 2.11, "electronic_permittivity": 4.47, "refractive_index_at_589_nm": 2.19, "birefringence_at_long_wavelengths": 0.0, "birefringence_at_589_nm": 0.0, "abbe_number": 20, "onset_of_direct_absorption_at_1_per_μm_eV": 4.16, "onset_above_band_gap_eV": 0.75, "onset_of_direct_absorption_at_10_per_μm_eV": 4.28, "direct_absorption_at_589_nm_per_μm": 0, "efficiency_of_an_ideal_solar_cell_0.5_μm_thick_by_direct_absorption_percent": 0.0}, "structure": {"cell": {"a": 13.527, "b": 4.077, "c": 9.996, "beta": 119.49}, "sites": [["Sr", "2a", 0, 0, 0], ["Ca", "4i", 0.2001, 0, 0.7967], ["Ca", "4i", 0.4008, 0, 0.5986], ["S", "2c", 0, 0, 0.5], ["S", "4i", 0.203, 0, 0.3069], ["S", "4i", 0.3954, 0, 0.1051]], "relaxed_in": "r²SCAN", "starting_structure": "a calculated one from the Alexandria database"}, "ground_state": {"method": "r²SCAN", "program": "dft", "energy_above_hull_meV_per_atom": 11, "magnetic_order": "none"}, "notes_on_the_results": {"notes": ["Every transition is moved up by 0.62 eV, which makes the least direct gap 3.97 eV, as in HSE06. The band gap in HSE06 is 3.41 eV, and without phonons nothing is absorbed between the two.", "The transition across r²SCAN's least direct gap, at a point near k = (0.73, 0, −0.03), is weak: its Kane energy 2|p|²/m is 0.01 eV, as a mean over polarisations. The first transition at that point whose mean Kane energy is 1 eV or more lies 0.34 eV higher.", "The polarisations' onsets lie close together: their spread, from where one reaches 1 per μm to where all do, is 0.01 eV.", "Up to 11 eV, the mean ε₂, smoothed, has a peak of 7.1 at 7.4 eV."]}, "run_times": {"this_property": ["HSE06 single point with band energies (10 atoms, 54 k-points, bands at 3 k-points): 18 s on 16 vCPUs (AMD EPYC).", "r²SCAN single point with independent-particle optics, 2 runs (10 atoms, 81 k-points): 11 s (1 k-point for the optics, 46 empty bands) and 9.3 min (70 empty bands) on 4 vCPUs (AMD EPYC).", "Together these used 43 vCPU-minutes."]}}